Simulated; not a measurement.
{"formula": "SrZn3Al4", "space_group": "P4/mmm", "property": "electric field gradients and quadrupole couplings", "method": {"name": "r²SCAN", "program": "dft", "known_error": "In our tests on 74 crystals, 83 quadrupole couplings of various elements lay typically 10% from the measured ones, and within 25% four times in five, though small ones can be far off."}, "notes": ["The gradients are for atoms at rest. Vzz is the tensor's principal value of largest size. A coupling is the size of eQVzz/h, for the isotope's tabulated quadrupole moment Q (Stone, IAEA, INDC(NDS)-0833, 2021). A site's number counts its element's sites in the structure's order."], "caution": "Some of these results are doubtful; see the notes after them.", "structure": {"cell": {"a": 4.283, "c": 8.376}, "sites": [["Sr", "1a", 0, 0, 0], ["Zn", "1b", 0, 0, 0.5], ["Zn", "2h", 0.5, 0.5, 0.1492], ["Al", "4i", 0, 0.5, 0.326]], "relaxed_in": "r²SCAN", "starting_structure": "a calculated one from the Alexandria database"}, "values": {"sites": {"Sr": {"Vzz_1e21_V_per_m2": 4.09, "asymmetry": 0.0, "isotope": "87Sr", "quadrupole_coupling_size_MHz": 30.1, "highest_NQR_line_MHz": 5.02}, "Zn1": {"Vzz_1e21_V_per_m2": 1.74, "asymmetry": 0.0, "isotope": "67Zn", "quadrupole_coupling_size_MHz": 5.12, "highest_NQR_line_MHz": 1.54}, "Zn2": {"Vzz_1e21_V_per_m2": -2.71, "asymmetry": 0.0, "isotope": "67Zn", "quadrupole_coupling_size_MHz": 8.0, "highest_NQR_line_MHz": 2.4}, "Al": {"Vzz_1e21_V_per_m2": -0.69, "asymmetry": 0.09, "Vzz_axis": "along c", "isotope": "27Al", "quadrupole_coupling_size_MHz": 2.45, "highest_NQR_line_MHz": 0.733}}}, "ground_state": {"method": "r²SCAN", "program": "dft", "energy_above_hull_meV_per_atom": 22, "magnetic_order": "none"}, "notes_on_the_results": {"notes": ["By Löwdin's projections, Al's p orbital along the axis of Vzz holds 0.88 electrons, and the two across it 0.80 each on average. These counts move charge from anions to cations, so they compare only between sites with like neighbours, and to about 0.03 electron. In our tests an imbalance of under 0.2 electron followed the gradient poorly.", "At Sr, Zn1 and Zn2, a coarser mesh of k-points may change the gradient by up to a quarter, or by 0.04 × 10²¹ V/m² where it is small."]}, "run_times": {"this_property": ["r²SCAN single point with electric field gradients (8 atoms, 2,560 k-points): 10 s on 16 vCPUs (AMD EPYC).", "r²SCAN single point with electric field gradients (8 atoms, 1,210 k-points): 15 s on 4 vCPUs (AMD EPYC).", "r²SCAN single point (8 atoms, 576 k-points): 12 s on 4 vCPUs (AMD EPYC).", "Together these used 4.5 vCPU-minutes."]}}